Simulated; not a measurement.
{"conductor": "Cu (fcc)", "boundary": "Σ11 (332)[1-10] symmetric tilt boundary", "disorientation_deg": 50.5, "guest": "Ta", "series": ["The resistance that guests add to the Σ11 (332)[1-10] symmetric tilt boundary of Cu (fcc)", "The resistance that Ta adds to conductors' grain boundaries"], "method": "Landauer transmission at zero bias between two semi-infinite perfect crystals, from plane-wave PAW DFT in our DFT code, in r²SCAN, PBEsol and LAK (the meta-GGA of Lebeda, Aschebrock and Kümmel), all on one structure. The junction's potential comes from a slab of 142 atoms, with about 15 Å or more of each crystal, k-points that span 38 Å or more, a Gaussian smearing of 0.1 eV and no search for lower electronic states. Each crystal's potential comes from a bulk run of its own. The plane waves fade out smoothly around 450 eV in r²SCAN, 360 eV in PBEsol and 570 eV in LAK. The conductance per area, G, is averaged over the electrons' energies at 300 K, with the atoms at rest, and is summed over 662 inequivalent k-points in r²SCAN, which the program refined. With G₁ and G₂ the perfect crystals' ballistic conductances, the specific resistance is 1/G − (1/G₁ + 1/G₂)/2, a formula that takes the arriving electrons' directions to be randomised. 1 fΩ m² is 10⁻¹⁵ Ω m². Those sizes and methods are of the cell with 3.34 guests per nm². The clean boundary has the same cutoffs, in its own repeat.", "structure_found_by": "The clean boundary is flat, ordered and at 0 K. 1,352 trials on interatomic potentials, ranked by the learned potential PET-MAD, proposed its forms. r²SCAN relaxed the best in a periodic bicrystal, whose boundaries are about 12 Å apart, and this is the lowest that ended soundly, or the simplest that ties with it. It was then set between two perfect crystals at r²SCAN's lattice, which were held at the offset of that bicrystal's grains, and r²SCAN relaxed the 25 Å between them again, in a slab with about 7 Å or more of each. At 0.83 guests per nm², a learned potential proposed the guest's sites, r²SCAN relaxed 6 of them, and the lowest sound one was taken. Each denser cell starts from that site in a smaller repeat, with no new search, so it needn't be the lowest form at its coverage, and whether it would form wasn't calculated. Every cell was relaxed as a bicrystal with guests at one of its two boundaries, whose grains could part and slide, and then between perfect crystals as the clean one was. The guests are an ordered array, and not a random one. The dilute guest had no moment over 0.1 μB, so no cell has spin.", "tests": "On 15 ordered grain boundaries in 11 conductors, 25 Å of each crystal in the slab changed the resistance by at most 0.5%. Relaxing a region about 10 Å thicker around each of those boundaries changed its resistance by at most 2%. As a second code, SIESTA with TBtrans repeated 200 of our smaller ordered boundaries in PBEsol, on the same structures and by the same formula. Of those, 95 had a guest, and 183 were drawn at random. It gave no result on 2 more. Our DFT code's whole resistance differed from SIESTA's by a median 1.3%, and by at most 20%. In seven null tests, in which the guest was the host's own atom in a shaken supercell, the resistance came within 1.5% of the clean boundary's, and our margin for a real change is twice that. Without the refined run, what the guests add in the main method moved by a median 0.2% of the clean boundary's resistance, and by at most 3%, in 51 cells of 19 cases. A null test at copper's coherent twin was then 3.6% off, so without that run the margin is 7% at a boundary that reflects under a tenth.", "lab_check": "We found no usable measurement of what a known amount of an impurity adds to a boundary's resistance. On elemental metals' clean boundaries this method missed its lab check, as in earlier studies, since real polycrystals resisted up to several times as much.", "the_dilute_site": {"about": "In r²SCAN, PBEsol and RPBE, on r²SCAN's structures, scaled to each method's lattice, at a fixed length and at 0 K. A negative energy favours the boundary over the guest's lowest site in the bulk. In 20 tests, twice the area moved such an energy by about 0.04 eV on average (3 to 6% of the mean size), and by 0.2 eV at most. The lab check above isn't of these energies.", "sort": "in place of Cu", "distance_from_the_boundary's_plane_A": 1.4, "segregation_energy_eV": {"r²SCAN": -0.42, "PBEsol": -0.45, "RPBE": -0.3}}, "by_coverage": [{"guests_per_nm2": 0.83, "guests'_spacing_along_their_rows_and_between_those_A": [10.1, 11.9], "doubts": ["Some of these results are doubtful; see the notes after them."], "results": {"r²SCAN": {"specific_resistance_fOhm_m2": 0.334, "conductance_per_fOhm_m2": 0.8157, "perfect_crystal's_ballistic_conductance_per_fOhm_m2": 1.12, "percent_of_channels_reflected": 27.3, "program's_estimate_of_the_k_sum's_error_in_the_conductance_percent": 0.6}, "PBEsol": {"specific_resistance_fOhm_m2": 0.333, "conductance_per_fOhm_m2": 0.8168, "perfect_crystal's_ballistic_conductance_per_fOhm_m2": 1.12, "percent_of_channels_reflected": 27.2, "program's_estimate_of_the_k_sum's_error_in_the_conductance_percent": 0.6}, "LAK": {"specific_resistance_fOhm_m2": 0.336, "conductance_per_fOhm_m2": 0.8138, "perfect_crystal's_ballistic_conductance_per_fOhm_m2": 1.12, "percent_of_channels_reflected": 27.3, "program's_estimate_of_the_k_sum's_error_in_the_conductance_percent": 0.5}}, "clean_boundary's_specific_resistance_fOhm_m2": {"r²SCAN": 0.183, "PBEsol": 0.182, "LAK": 0.187}, "added_resistance_fOhm_m2": {"r²SCAN": 0.152, "PBEsol": 0.151, "LAK": 0.149}, "added_as_percent_of_the_clean": {"r²SCAN": 83, "PBEsol": 83, "LAK": 80}, "agreement": "All 3 methods with a value have it raise the resistance, by 80% to 83%.", "in_r²SCAN": {"guest's_neighbours_within_1.25_times_its_shortest_bonds_A": {"Cu": [2.56, 2.56, 2.58, 2.58, 2.64, 2.64, 2.7, 2.7, 2.8, 2.8, 2.82, 2.88, 2.99]}, "widening_over_the_clean_boundary_A": 0.03, "grains'_slide_from_the_start_A": 0.03, "largest_change_in_a_distance_under_3.5_A_from_the_start_A": 0.04, "guest's_Bader_charge_e": 1.21}, "notes_on_the_results": {"doubts": ["In r²SCAN and PBEsol and LAK this cell or the clean one lacks the second, refined self-consistent run, so their difference is less sure."]}}, {"guests_per_nm2": 3.34, "guests'_spacing_along_their_rows_and_between_those_A": [2.5, 11.8], "doubts": ["Some of these results are doubtful; see the notes after them."], "results": {"r²SCAN": {"specific_resistance_fOhm_m2": 0.478, "conductance_per_fOhm_m2": 0.7307, "perfect_crystal's_ballistic_conductance_per_fOhm_m2": 1.12, "percent_of_channels_reflected": 34.9, "program's_estimate_of_the_k_sum's_error_in_the_conductance_percent": 0.6}, "PBEsol": {"specific_resistance_fOhm_m2": 0.48, "conductance_per_fOhm_m2": 0.7293, "perfect_crystal's_ballistic_conductance_per_fOhm_m2": 1.12, "percent_of_channels_reflected": 35.0, "program's_estimate_of_the_k_sum's_error_in_the_conductance_percent": 0.6}, "LAK": {"specific_resistance_fOhm_m2": 0.479, "conductance_per_fOhm_m2": 0.7293, "perfect_crystal's_ballistic_conductance_per_fOhm_m2": 1.12, "percent_of_channels_reflected": 35.0, "program's_estimate_of_the_k_sum's_error_in_the_conductance_percent": 0.6}}, "clean_boundary's_specific_resistance_fOhm_m2": {"r²SCAN": 0.183, "PBEsol": 0.182, "LAK": 0.187}, "added_resistance_fOhm_m2": {"r²SCAN": 0.295, "PBEsol": 0.299, "LAK": 0.293}, "added_as_percent_of_the_clean": {"r²SCAN": 162, "PBEsol": 164, "LAK": 157}, "agreement": "All 3 methods with a value have it raise the resistance, by 157% to 164%.", "in_r²SCAN": {"guest's_neighbours_within_1.25_times_its_shortest_bonds_A": {"Ta": [2.53, 2.53], "Cu": [2.67, 2.67, 2.74, 2.74, 2.75, 2.75, 2.8, 2.8, 2.85, 2.91, 3.02]}, "widening_over_the_clean_boundary_A": 0.12, "grains'_slide_from_the_start_A": 0.2, "largest_change_in_a_distance_under_3.5_A_from_the_start_A": 0.2, "guest's_Bader_charge_e": 0.84}, "notes_on_the_results": {"doubts": ["In r²SCAN and PBEsol and LAK this cell or the clean one lacks the second, refined self-consistent run, so their difference is less sure."]}}], "the_boundary": {"about": "In r²SCAN, for the clean boundary in the periodic bicrystal. A bond joins atoms within 3.05 Å. An atom is disturbed if its neighbours lie, as a root mean square, over a tenth of the shortest bond from their places in either grain.", "lattice_constants_A": [3.576, 3.576, 3.576], "energy_J_m2": 0.771, "excess_volume_A3_per_A2": 0.24, "repeat's_area_A2": 30.0, "the_boundary's_plane_is": "a glide plane", "disturbed_atoms_per_nm2": 40.0, "net_bonds_missing_per_nm2": 13.3, "shortest_distances_A": {"bicrystal": {"Cu–Cu": 2.35}, "bulk": {"Cu–Cu": 2.53}}}, "structure_at_3.34_guests_per_nm2": {"guest's_place_among_the_atoms_between_counted_from_0": 27, "repeat_in_the_plane_A": [[2.5284, 0.0, 0.0], [0.0, 11.8591, 0.0]], "lower_crystal": {"fills_the_heights_below_A": -0.264, "vectors_A": [[-2.5284, 0.0, 0.0], [0.0, -11.8591, 0.0], [1.2642, 2.1562, 0.3812]], "atoms_A": [["Cu", 0.001, 8.877, 6.025]]}, "atoms_between_A": [["Cu", 0.001, 9.952, -0.075], ["Cu", 1.265, 0.244, 0.31], ["Cu", 0.001, 2.397, 0.689], ["Cu", 1.265, 4.558, 1.063], ["Cu", 0.001, 6.718, 1.447], ["Cu", 1.265, 8.872, 1.832], ["Cu", 0.001, 11.021, 2.224], ["Cu", 1.265, 1.31, 2.603], ["Cu", 0.001, 3.471, 2.965], ["Cu", 1.265, 5.638, 3.342], ["Cu", 0.001, 7.796, 3.737], ["Cu", 1.265, 9.943, 4.13], ["Cu", 0.001, 0.22, 4.525], ["Cu", 1.265, 2.381, 4.874], ["Cu", 0.001, 4.548, 5.227], ["Cu", 1.266, 6.719, 5.629], ["Cu", 0.001, 8.883, 6.04], ["Cu", 1.266, 10.994, 6.471], ["Cu", 0.001, 1.292, 6.792], ["Cu", 1.266, 3.452, 7.132], ["Cu", 0.002, 5.586, 7.487], ["Cu", 1.266, 7.823, 7.91], ["Cu", 0.002, 9.934, 8.464], ["Cu", 1.266, 0.261, 8.725], ["Cu", 0.002, 2.404, 9.039], ["Cu", 1.266, 4.469, 9.469], ["Cu", 0.002, 6.625, 9.652], ["Ta", 1.266, 8.75, 10.664], ["Cu", 0.002, 11.193, 10.677], ["Cu", 1.266, 1.612, 10.988], ["Cu", 0.002, 3.676, 11.59], ["Cu", 1.266, 5.87, 11.564], ["Cu", 1.266, -0.001, 12.706], ["Cu", 0.002, 9.711, 12.892], ["Cu", 1.267, 7.579, 13.259], ["Cu", 0.002, 5.332, 13.615], ["Cu", 1.266, 3.128, 13.78], ["Cu", 0.002, 1.085, 14.481], ["Cu", 1.267, 10.751, 14.876], ["Cu", 0.002, 8.596, 15.193], ["Cu", 1.266, 6.411, 15.519], ["Cu", 0.002, 4.214, 15.828], ["Cu", 1.267, 2.126, 16.319], ["Cu", 0.002, 11.823, 16.753], ["Cu", 1.267, 9.646, 17.112], ["Cu", 0.002, 7.475, 17.441], ["Cu", 1.267, 5.306, 17.774], ["Cu", 0.002, 3.182, 18.206], ["Cu", 1.267, 1.035, 18.624], ["Cu", 0.002, 10.721, 19.006], ["Cu", 1.267, 8.549, 19.364], ["Cu", 0.002, 6.385, 19.709], ["Cu", 1.266, 4.244, 20.109], ["Cu", 0.002, 2.096, 20.515], ["Cu", 1.266, 11.793, 20.899], ["Cu", 0.002, 9.625, 21.272], ["Cu", 1.266, 7.461, 21.634], ["Cu", 0.002, 5.313, 22.017], ["Cu", 1.266, 3.163, 22.413], ["Cu", 0.002, 1.002, 22.796], ["Cu", 1.266, 10.698, 23.175], ["Cu", 0.002, 8.536, 23.55], ["Cu", 1.266, 6.382, 23.931], ["Cu", 0.002, 4.228, 24.317]], "upper_crystal": {"fills_the_heights_above_A": 24.505, "vectors_A": [[2.5284, 0.0, 0.0], [0.0, 11.8591, 0.0], [-1.2642, -2.1562, 0.3812]], "atoms_A": [["Cu", 0.002, 3.145, 18.216]]}}, "run_times": ["r²SCAN relaxation between two leads, in our DFT code (100 atoms): 18 s on one H200.", "r²SCAN relaxation of a bicrystal and its third vector, in our DFT code, 2 runs (248 atoms): 211 to 495 s each on 32 vCPUs (AMD EPYC 9755, Intel Xeon).", "r²SCAN relaxation between two leads, in our DFT code, in which at least one calculation stopped for want of memory: 883 s on 32 vCPUs (AMD EPYC 9755).", "r²SCAN relaxation between two leads, in our DFT code (400 atoms): 59 s on one H100.", "r²SCAN transmission in our DFT code (568 atoms): 914 s on one H100.", "PBEsol transmission in our DFT code (568 atoms): 799 s on one H100.", "LAK transmission in our DFT code (568 atoms): 2,465 s on one H100.", "r²SCAN transmission in our DFT code, 2 runs (142 atoms): 569 to 2,985 s each on 32 vCPUs (AMD EPYC, Intel Xeon).", "PBEsol transmission in our DFT code, 2 runs (142 atoms): 1,236 to 2,883 s each on 32 vCPUs (Intel Xeon).", "LAK transmission in our DFT code, 2 runs (142 atoms): 1,920 to 2,315 s each on 32 vCPUs (AMD EPYC 9755, Intel Xeon).", "r²SCAN relaxation of a bicrystal and its third vector, in our DFT code, 2 runs (62 atoms): 63 to 96 s each on 16 vCPUs (AMD EPYC 9755, Intel Xeon Platinum 8375C).", "r²SCAN relaxation between two leads, in our DFT code (100 atoms): 232 s on 32 vCPUs (AMD EPYC 9755)."]}